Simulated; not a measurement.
{"formula": "BAs", "space_group": "F-43m", "property": "point defect", "of": {"defect": "As vacancy"}, "method": {"name": "r²SCAN supercell at one k-point, searched from several starting structures in PBEsol, corrected for its size, and set against HSE06's band edges, with the energies of the states that are stable or nearly so from a larger supercell of 128 atoms", "program": "VASP 6.6.1, with our DFT code for the band edges and the permittivity, and pydefect 0.10.1 for the correction", "known_error": "Seven anion vacancies' levels were 0.6 eV from measured ones on average; formation energies were 0.5 eV off for Schottky and Frenkel pairs, nearly all in halides, and a like calculation of neutral oxygen vacancies was 0.8 eV off; those tests had no larger supercell."}, "notes": ["The remaining notes are on the crystal's structure and ground state.", "The gap in r²SCAN is typically 20 to 30% too narrow, by our tests."], "caution": "Some of these results are doubtful; see the notes after them.", "values": {"host_band_gap_eV": 1.83, "stable_charges": [0, -1, -2, -3], "further_charges_may_be_stable": true, "transition_levels": [{"charges": "0/-1", "above_valence_band_eV": null, "below_conduction_band_eV": null}, {"charges": "-1/-2", "above_valence_band_eV": null, "below_conduction_band_eV": null}, {"charges": "-2/-3", "above_valence_band_eV": 1.79, "below_conduction_band_eV": 0.04}], "formation_energy_with_fermi_level_at_valence_band_top_eV": {"0": null, "-1": null, "-2": 5.28, "-3": 7.08}, "formation_energy_with_fermi_level_in_mid_gap_eV": null, "growth_for_these_energies": {"favours_the_defect": "most", "chemical_potentials_from_elements_at_0_K_eV": {"As": 0.0}, "in_equilibrium_with": ["the phases into which the crystal would decompose, in its place", "solid B₆As from the Materials Project"]}, "unpaired_electrons": {"-1": 0, "-2": 1, "-3": 0}}, "structure": {"cell": {"a": 4.784}, "sites": [["B", "4a", 0, 0, 0], ["As", "4c", 0.25, 0.25, 0.25]], "relaxed_in": "r²SCAN", "starting_structure": "a measured one from the Crystallography Open Database"}, "ground_state": {"method": "r²SCAN", "program": "our DFT code", "energy_above_hull_meV_per_atom": 19, "magnetic_order": "none"}, "notes_on_the_results": {"notes": ["Charges from +3 to −3 were calculated, in a supercell of 54 atoms whose images lie 10.1 Å apart. There, at one mean-value k-point, away from Γ, VASP relaxed 21 defect structures with PBEsol, and then, with r²SCAN, the best at each charge that the defect held. A relaxation stops, often at its first step in the second functional, once it is predicted to gain under 4 meV more in the first or 8 meV in the second, and that gain is counted. One that runs out of steps may have up to 50 meV left. The size correction (after Kumagai and Oba) uses a static permittivity of 9.4.", "Aligned by the mean electrostatic potential, HSE06's valence-band top lies 0.30 eV below r²SCAN's, and its conduction-band bottom 0.16 eV above r²SCAN's, whose gap is 1.38 eV with the supercell's settings. Unless it is said below, a deep level stays put while those edges move, so its depth changes by that edge's shift.", "With r²SCAN, VASP also relaxed the states that are stable or nearly so in a larger supercell, of 128 atoms whose images lie 13.5 Å apart, and corrected them likewise. That changed their energies by −0.25 eV at 0, +0.23 eV at −1, +0.31 eV at −2 and +0.40 eV at −3. The results include those changes, while the structures, the relaxation that follows a capture and any other state's energy are the first cell's. Counting from the valence-band top, the first cell alone gave (0/−1) shallow, about 0.074 eV from the valence-band top by a hydrogen-like model; (−1/−2) at 1.07 eV; (−2/−3) at 1.70 eV. Not all of that is settled. A still larger cell might move the formation energy by up to as much again, either way.", "The level (0/−1) is shallow: no deeper state of its hole was found by a search that began in PBEsol, and a hydrogen-like model with a calculated band mass of 0.47 free-electron masses binds it by roughly 0.074 eV. It isn't clear whether one of its orbitals shifts with a band edge from r²SCAN to HSE06, which leaves its level (−1/−2) unsettled.", "At a charge of −1, one B atom nearby moves 2.5 Å, into the empty site, and then has 3 B at 1.75 to 1.77 Å. At a charge of −2, with one unpaired electron and 45% of the atoms' spin on two As, one B atom nearby moves 2.5 Å, into the empty site, and then has 3 B at 1.76 Å. At a charge of −3, one B atom nearby moves 2.5 Å, into the empty site, and then has 3 B at 1.75 Å.", "These energies put the crystal 19 meV per atom above its competing phases of other formulas, which is within the functional's error, so it is taken as level with them, which narrows the chemical potentials' range or fixes them.", "At a charge of −2 the defect can capture a hole from the valence-band top, which frees 1.15 eV. Its luminescence isn't settled, since its level (−1/−2) turns on whether one of its orbitals moves with a band edge, which is in doubt, so these numbers are only for information. The atoms then move, by 0.8 amu^½ Å in mass-weighted distance, and give 0.05 eV to phonons, so the emission peaks at 1.10 eV. They relax too little within the cell for the phonons' energy to be told from noise, but by a classical estimate the band is 0.12 eV wide at half its height at 300 K. As it came, that energy is 70 meV, for a Huang–Rhys factor of 0.7, which is only for information. The two states' parabolas cross 5.8 eV up, which is the classical barrier to capture without light. Any error in HSE06's gap passes into these energies.", "That near the conduction-band bottom, and at so high a charge, (−2/−3) may not lie in the gap at all, given the error of the correction for the cell's size.", "These numbers aren't settled, and are only for information. With the Fermi level at the valence-band top, the formation energy came out at 4.06 eV at a charge of 0 and 4.14 eV at −1. Counted from the valence-band top, the runs put the level (0/−1) at 0.07 eV and the level (−1/−2) at 1.15 eV. In mid-gap the formation energy came out at 3.22 eV.", "With the Fermi level at the valence-band top, the formation energy is 4.99 eV at a charge of +1. By these runs that charge is never stable, and in a larger cell the defect may not keep it.", "The size correction reaches 2.7 eV in the first supercell, so the energy at a charge of −3 is less sure. The level (−2/−3) lies inside r²SCAN's own conduction band, and would leave the gap if it moved with that edge to HSE06's. At a charge of −1, −2 and −3 it has in effect become B on As's site beside a vacancy of B. No barrier to that change was calculated, so a plain vacancy may persist, with other levels. Only the nearest neighbours are listed, so longer bonds may be left out."]}, "run_times": {"this_property": ["Our DFT code, r²SCAN single point (2 atoms, 7×7×7 k-mesh): 3 s on 4 vCPUs (AMD EPYC).", "Our DFT code, HSE06 single point with band energies (2 atoms, 8×8×8 k-mesh, bands at 2 k-points): 8 s on 16 vCPUs (AMD EPYC).", "Our DFT code, r²SCAN single point with band energies (2 atoms, 9×9×9 k-mesh, bands at 4 k-points): 4 s on 4 vCPUs (AMD EPYC).", "Our DFT code, r²SCAN DFPT Γ-point phonons, permittivity and Born charges with their ground state (2 atoms, 7×7×7 k-mesh, 7×7×7 k-mesh for the density and further k-points of its own for the field's response): 9 s on 4 vCPUs (AMD EPYC).", "pydefect, finite-size charge corrections, 27 runs: 2 to 3 s each on 4 vCPUs (Intel Xeon), summing to 55 s.", "Its runs, timed or not, include those on the perfect crystal, and any on an element, but not those behind its hull of competing phases."]}}